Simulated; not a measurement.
{"formula": "Ca4Bi2O", "space_group": "I4/mmm", "property": "barrier to an ion's migration", "of": {"ion": "Ca", "charge": 2, "mechanism": "vacancy", "path": "the easiest that leads in all three directions"}, "method": {"name": "r²SCAN+rVV10 in a supercell, on paths from nudged elastic bands in the learned potential PET-MAD", "program": "The DFT code, with UPET 0.3.1 and ASE 3.30 for the paths", "known_error": "For doubly charged ions in crystals without moments we have compared only four barriers with measurements, which plain r²SCAN missed by 0.1 to 0.3 eV, three of them too low."}, "notes": ["The barrier is the least energy, above the lowest form of one isolated vacancy, at which the hops that were found join into one network in three directions. The energy to make the vacancy, its binding to other defects, and zero-point motion are left out.", "The supercell has 63 atoms and repeats every 12.9 Å, with the crystal's lattice held. The vacancy is made by removing Ca²⁺, against a uniform background charge, so no polaron goes with it.", "The potential's own values, the neighbours at the saddle and the size corrections come from structures that the learned potential PET-MAD relaxed and DFT didn't. The potential was trained on r²SCAN, and has no notion of charge.", "Each energy has its own size correction, for the strain between the defect and its periodic copies, which the potential finds in a cell of 252 atoms. By a sum over point charges, the charge's interaction with its copies makes the barrier too high by about 0.5 eV divided by the static permittivity, which wasn't calculated.", "The limiting hop is that of DFT's path, and needn't be the one that sets the potential's own barrier.", "An element's sites are numbered in the order in which the structure lists them.", "Fixed settings of the search for hops, unless a run says otherwise: BFGS relaxes the defect's forms to 0.015 eV/Å or for 150 steps, whichever comes first. A band starts with 5 to 9 images between its ends, and has springs of 1 eV/Å² and the improved tangent. FIRE moves it to 0.3 eV/Å or for 25 steps, and then, with its top image climbing and looser limits for the others, to 0.04 eV/Å or for 80 steps. A band that passes a resting place is split there. A top image that hasn't settled is then moved on its own, by BFGS. A hop is given up if its ends relax to other places, if over 0.12 eV/Å is left on its top image, or if an atom jumps over 2.2 Å between images. In a larger cell BFGS relaxes each form and saddle to 0.01 eV/Å or for 110 steps, with a saddle kept from moving along its band. Any band still running 120 minutes into the search is stopped, and so is any relaxation at 180 minutes.", "Fixed settings of DFT's correction of a hop: it takes up to 10 quasi-Newton steps, which start from the potential's force constants and move no atom over 0.2 Å. They end once the next is predicted to change the energy by under 0.02 eV, or 0.06 after the last that is allowed, and that change is added. A saddle whose first forces reach 0.15 eV/Å (rms) is also tested by a step off it.", "The values leave out spin–orbit coupling.", "The remaining notes are on the crystal's structure and ground state.", "Without spin–orbit coupling, the gap in r²SCAN+rVV10 of a compound of Pb, Bi or Po can be far wider than the real one, as it is in PbTe and Bi₂Te₃.", "With spin–orbit coupling a gap in r²SCAN+rVV10 is usually too narrow, so it needn't be nearer the real one than the gap without."], "caution": "Some of these results are doubtful; see the notes after them.", "structure": {"cell": {"a": 4.716, "c": 16.418}, "sites": [["Ca", "4c", 0, 0.5, 0], ["Ca", "4e", 0, 0, 0.1631], ["Bi", "4e", 0, 0, 0.3594], ["O", "2a", 0, 0, 0]], "relaxed_in": "r²SCAN+rVV10", "starting_structure": "a calculated one from the Materials Project"}, "values": {"barrier_in_all_three_directions_eV": 1.39, "hops_calculated_in_DFT": [{"between": "Ca2 and Ca2", "length_Å": 4.39, "saddle_above_the_lowest_form_eV": 1.26}, {"between": "Ca1 and Ca2", "length_Å": 3.57, "direction": "in the bc plane", "saddle_above_the_lowest_form_eV": 1.39}], "neighbours_of_the_moving_ion": {"at_the_limiting_saddle": "1 O at 2.16 Å and 2 Bi at 3.00 Å", "nearest_other_atom_there": "Ca at 3.15 Å", "nearest_O_there_had_they_not_moved": "1.96 Å", "nearest_O_when_it_is_on_its_lattice_site": "1 at 2.68 Å"}, "size_correction_in_the_barrier_eV": -0.03, "by_the_learned_potential_alone": {"barrier_in_all_three_directions_eV": 1.4, "energies_along_the_limiting_hop_without_size_correction_eV": [0.0, 0.19, 0.66, 1.11, 1.38, 0.88, 0.45], "limiting_hop_bows_by_Å": 0.2}}, "ground_state": {"method": "r²SCAN+rVV10", "program": "dft", "energy_above_hull_meV_per_atom": 0, "magnetic_order": "none"}, "notes_on_the_results": {"notes": ["As the potential relaxes it, without DFT, the vacancy is lowest at Ca1. It is 0.40 eV higher at Ca2.", "For the vacancy and the saddle, DFT's energy is that of a structure which the potential relaxed and DFT didn't, since DFT's forces on it were already small.", "On the potential's vacancy and saddle, r²SCAN+rVV10 found forces of 0.04 eV/Å (rms), so small that the energy to be gained by relaxing was only estimated.", "The easiest path, which crosses the crystal in the ab plane, takes 0.96 eV, by a calculation that rests partly on structures which only the potential relaxed.", "In the supercell the potential has 0.94 eV for the saddle that limits its own easiest path, and on the same structures, with no atom moved, a second potential, PET-OMat, has 0.97 eV.", "The search follows a limited number of forms and hops, and can miss a lower path. Of 8 candidate hops, 4 were followed to a saddle."]}, "run_times": {"this_property": ["The learned potential PET-MAD, relaxations and nudged elastic bands for a vacancy's hops (62 atoms, at least 4 paths, minima and saddles relaxed again with 251 atoms): 91 s on 16 vCPUs (Intel Xeon).", "The learned potential PET-MAD, finite-difference Hessian to precondition DFT's steps, 3 runs (62 atoms): 48 to 57 s each on 4 vCPUs (AMD EPYC), summing to 2.6 min.", "r²SCAN+rVV10 single point, 4 runs (62 atoms, 1 k-point, charged cell): 3.6 to 5.1 min each on 4 vCPUs (AMD EPYC), summing to 17 min.", "Together these used 1.7 vCPU-hours."]}}